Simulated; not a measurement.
{"formula": "MnO", "space_group": "Fm-3m", "property": "the optical frequencies, with the atoms that move in each", "method": {"name": "lattice dynamics at Γ, starting from the crystal as relaxed in r²SCAN+rVV10", "program": "our DFT code", "run_in": "r²SCAN+rVV10", "as_run": ["Our DFT code calculated the vibrations at Γ from displacements in r²SCAN+rVV10, for the relaxed crystal, in its magnetic order and averaged over that order's domains."], "in_general": "The harmonic frequencies at the zone centre of the primitive cell are calculated in the ground state's own method and magnetic order, for a metal or an insulator. They leave out the longitudinal shift, anharmonicity and the rest of the zone, so they can't show that a crystal is stable. Against 15 or more crystals' measurements, r²SCAN's and HSE06's highest frequency was typically 2 or 3% off, more if soft. Our DFT code gives the force constants, or VASP the forces on displaced atoms, from which our own scripts take them. The scripts impose the crystal's symmetry and the acoustic sum rule, and find the modes."}, "notes": ["Our DFT code calculated the vibrations at Γ from displacements in r²SCAN+rVV10, for the relaxed crystal, in its magnetic order and averaged over that order's domains."], "structure": {"cell": {"a": 4.399}, "sites": [["Mn", "4a", 0, 0, 0], ["O", "4b", 0.5, 0.5, 0.5]], "relaxed_in": "r²SCAN+rVV10", "starting_structure": "a measured one from the Crystallography Open Database"}, "values": {"lowest_optical_vibration_at_Γ_in_cm⁻¹": 245, "highest_vibration_at_Γ_without_the_longitudinal_shift_in_cm⁻¹": 245}, "notes_on_the_results": {"notes": ["Optical vibrations at Γ in cm⁻¹: 245 (×3). Its kinetic energy is 77% O and 23% Mn. In a polar crystal these are the transverse frequencies.", "Each element's frequency in cm⁻¹, if one of its atoms moved in every primitive cell, all in step, with the other atoms held, as a root mean square over sites and directions: Mn 116 and O 215. That leaves out the forces between an atom and its own copies, the nearest 3.1 Å away, so an atom that moved alone could be far faster. The root mean square of all the frequencies at Γ, with the three acoustic ones as zero, is 173 cm⁻¹."]}, "run_times": {"this_calculation": ["Our DFT code, r²SCAN+rVV10 finite-difference Γ-point phonons with their ground state (4 atoms, 432 k-points, spin-polarised): 36 s on 16 vCPUs (AMD EPYC)."]}}